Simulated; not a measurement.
{"series": "Wet etching of Ge(OH)₂–Si on an edge of a ten-atom cage cut from silicon and capped with H, as on a (100) face, with Si elsewhere, with 3 further water molecules", "what_changes": "the etchant", "about": "These values are gathered from the members' own records, and the series may have further members that aren't given here. A pair of members is compared in the methods that have both. The methods disagree on it if two put it in opposite orders, each by more than any stated margin, and it's otherwise too close to tell if one is within that margin. Signs are counted likewise. A percentage is null where the mean size is within the margin. Agreement between methods doesn't show that they're right.", "quantities": [{"quantity": "the free-energy barrier at 25 °C, in kJ/mol, as the largest rise from the separate reactants, their complex or an intermediate", "methods_and_checks": ["Each cluster is a free molecule, whose name gives the bond that breaks after a dash, or as atoms 1 and 2 of its SMILES, and one step's rate isn't a film's etch rate. The functionals' values are def2-TZVPD single points by PySCF 2.15.1, in SMD water unless another continuum is named, on B3LYP-D4's structures, which a learned potential proposed, and with B3LYP-D4's vibrations. Any CCSD(T) is Psi4 1.11's DLPNO, with MP2's correction to the basis limit and ωB97M-V's solvation. The separate reactants are the cluster alone, and the etchant with its waters, each at 1 mol/L but for water, which is pure. Every method's barrier is along the path whose top is the lowest found by ωB97M-V, though it may start from a minimum beside that path, and every method's highest free energy is on that same path, which needn't be the lowest by the other methods. These calculations missed their check against measurements. ωB97M-V's barriers are 13 kJ/mol (17%) off on average for molecules in water, and order 49 of 53 clearly different pairs rightly, but its differences are about as far off as the measured ones are large. Against films' etch rates it's 27 kJ/mol (30%) off for Si, Ge and their compounds, and 44 (54%) too low for metals' oxides. It orders only 24 of 35 clear pairs of films rightly, and wrongly makes nitride faster than silica in dilute HF, and Ge slower than Si in H₂O₂.", {"for": ["OH⁻"], "about": "Water's own path also runs in such a bath, so a barrier above water's doesn't mean that this etchant slows the step."}, {"for": ["HO₂⁻, as an oxidant", "peracetic acid, as an oxidant"], "about": "In our oxidations by peroxides, ωB97M-V is on average 14 kJ/mol (about 12% of the barrier) above CCSD(T) at 100 highest saddles whose O–O is over 1.7 Å, by up to 49, but on average level with it at 292 shorter ones. So a barrier with a long O–O is probably too high, and its choice between two mechanisms with unlike O–O lengths is unreliable."}, {"for": ["HO₂⁻, as an oxidant", "peracetic acid, as an oxidant"], "about": "The products' complex is the lowest oxidised form that was found, which may lie further steps beyond the last saddle."}], "members": [{"member": "water", "note": "Direct. Its record lists a doubt.", "ωB97M-V": 130.7, "PBE0-D3(BJ)": 127.8, "r²SCAN-D4": 121.6, "LC-ωPBE-D3(BJ)": 149.2, "ωB97M-V in C-PCM": 137.5}, {"member": "OH⁻", "note": "Associative.", "ωB97M-V": 66.3, "PBE0-D3(BJ)": 69.7, "r²SCAN-D4": 57.6, "LC-ωPBE-D3(BJ)": 83.1, "ωB97M-V in C-PCM": 60.5}, {"member": "HF", "note": "Associative.", "ωB97M-V": 128.7, "PBE0-D3(BJ)": 128.7, "r²SCAN-D4": 120.8, "LC-ωPBE-D3(BJ)": 149.4, "ωB97M-V in C-PCM": 133.9}, {"member": "F⁻", "note": "Associative.", "ωB97M-V": 117.4, "PBE0-D3(BJ)": 115.9, "r²SCAN-D4": 96.7, "LC-ωPBE-D3(BJ)": 136.7, "ωB97M-V in C-PCM": 106.4}, {"member": "HF₂⁻", "note": "Associative.", "ωB97M-V": 132.0, "PBE0-D3(BJ)": 122.7, "r²SCAN-D4": 105.3, "LC-ωPBE-D3(BJ)": 146.6, "ωB97M-V in C-PCM": 123.6}, {"member": "HO₂⁻, as an oxidant", "note": "Oxidation in several steps.", "ωB97M-V": 37.9, "PBE0-D3(BJ)": 40.5, "r²SCAN-D4": 32.7, "LC-ωPBE-D3(BJ)": 72.5, "ωB97M-V in C-PCM": 32.0}, {"member": "peracetic acid, as an oxidant", "note": "Oxidation in several steps.", "ωB97M-V": 92.0, "PBE0-D3(BJ)": 91.4, "LC-ωPBE-D3(BJ)": 101.0}]}, {"quantity": "the path's highest free energy above the separate reactants at 25 °C, in kJ/mol", "methods_and_checks": ["Each cluster is a free molecule, whose name gives the bond that breaks after a dash, or as atoms 1 and 2 of its SMILES, and one step's rate isn't a film's etch rate. The functionals' values are def2-TZVPD single points by PySCF 2.15.1, in SMD water unless another continuum is named, on B3LYP-D4's structures, which a learned potential proposed, and with B3LYP-D4's vibrations. Any CCSD(T) is Psi4 1.11's DLPNO, with MP2's correction to the basis limit and ωB97M-V's solvation. The separate reactants are the cluster alone, and the etchant with its waters, each at 1 mol/L but for water, which is pure. Every method's barrier is along the path whose top is the lowest found by ωB97M-V, though it may start from a minimum beside that path, and every method's highest free energy is on that same path, which needn't be the lowest by the other methods. These calculations missed their check against measurements. ωB97M-V's barriers are 13 kJ/mol (17%) off on average for molecules in water, and order 49 of 53 clearly different pairs rightly, but its differences are about as far off as the measured ones are large. Against films' etch rates it's 27 kJ/mol (30%) off for Si, Ge and their compounds, and 44 (54%) too low for metals' oxides. It orders only 24 of 35 clear pairs of films rightly, and wrongly makes nitride faster than silica in dilute HF, and Ge slower than Si in H₂O₂.", {"for": ["OH⁻"], "about": "Water's own path also runs in such a bath, so a barrier above water's doesn't mean that this etchant slows the step."}, {"for": ["HO₂⁻, as an oxidant", "peracetic acid, as an oxidant"], "about": "In our oxidations by peroxides, ωB97M-V is on average 14 kJ/mol (about 12% of the barrier) above CCSD(T) at 100 highest saddles whose O–O is over 1.7 Å, by up to 49, but on average level with it at 292 shorter ones. So a barrier with a long O–O is probably too high, and its choice between two mechanisms with unlike O–O lengths is unreliable."}, {"for": ["HO₂⁻, as an oxidant", "peracetic acid, as an oxidant"], "about": "The products' complex is the lowest oxidised form that was found, which may lie further steps beyond the last saddle."}], "members": [{"member": "water", "ωB97M-V": 130.7, "PBE0-D3(BJ)": 127.8, "r²SCAN-D4": 121.6, "LC-ωPBE-D3(BJ)": 149.2, "ωB97M-V in C-PCM": 137.5}, {"member": "OH⁻", "ωB97M-V": 66.3, "PBE0-D3(BJ)": 67.1, "r²SCAN-D4": 51.0, "LC-ωPBE-D3(BJ)": 83.1, "ωB97M-V in C-PCM": 59.2}, {"member": "HF", "ωB97M-V": 128.7, "PBE0-D3(BJ)": 128.7, "r²SCAN-D4": 120.8, "LC-ωPBE-D3(BJ)": 149.4, "ωB97M-V in C-PCM": 133.9}, {"member": "F⁻", "ωB97M-V": 117.4, "PBE0-D3(BJ)": 115.9, "r²SCAN-D4": 96.7, "LC-ωPBE-D3(BJ)": 136.7, "ωB97M-V in C-PCM": 106.4}, {"member": "HF₂⁻", "ωB97M-V": 132.0, "PBE0-D3(BJ)": 122.7, "r²SCAN-D4": 105.3, "LC-ωPBE-D3(BJ)": 146.6, "ωB97M-V in C-PCM": 123.6}, {"member": "HO₂⁻, as an oxidant", "ωB97M-V": 37.9, "PBE0-D3(BJ)": 40.5, "r²SCAN-D4": 32.7, "LC-ωPBE-D3(BJ)": 72.5, "ωB97M-V in C-PCM": 32.0}, {"member": "peracetic acid, as an oxidant", "ωB97M-V": 92.0, "PBE0-D3(BJ)": 91.4, "LC-ωPBE-D3(BJ)": 101.0}]}, {"quantity": "the free energy of the whole reaction with the neutral reagent, between separate molecules with no explicit water at 25 °C, in kJ/mol", "methods_and_checks": ["Each cluster is a free molecule, whose name gives the bond that breaks after a dash, or as atoms 1 and 2 of its SMILES, and one step's rate isn't a film's etch rate. The functionals' values are def2-TZVPD single points by PySCF 2.15.1, in SMD water unless another continuum is named, on B3LYP-D4's structures, which a learned potential proposed, and with B3LYP-D4's vibrations. Any CCSD(T) is Psi4 1.11's DLPNO, with MP2's correction to the basis limit and ωB97M-V's solvation. The separate reactants are the cluster alone, and the etchant with its waters, each at 1 mol/L but for water, which is pure.", "Against eight measured equilibria, ωB97M-V's net reactions are 28 kJ/mol (109%) too favourable for the four in which HF replaces a borate's OH, and 6 (47%) off on average for the rest.", {"for": ["HF"], "about": "Against the NBS tables (Wagman et al., J. Phys. Chem. Ref. Data 11, Suppl. 2, 1982), ωB97M-V in SMD hydrates a lone HF 14 kJ/mol (43%) too weakly, and a water 4 kJ/mol (16%) too strongly, which by itself makes the side with HF too high."}], "members": [{"member": "water", "ωB97M-V": 0.7, "PBE0-D3(BJ)": 17.7, "r²SCAN-D4": 5.4, "LC-ωPBE-D3(BJ)": 10.4, "ωB97M-V in C-PCM": 2.7}, {"member": "HF", "ωB97M-V": -33.2, "PBE0-D3(BJ)": -14.4, "r²SCAN-D4": -30.5, "LC-ωPBE-D3(BJ)": -22.3, "ωB97M-V in C-PCM": -28.5}, {"member": "H₂O₂, as an oxidant", "ωB97M-V": -431.3, "PBE0-D3(BJ)": -410.4, "r²SCAN-D4": -424.5, "LC-ωPBE-D3(BJ)": -424.7, "ωB97M-V in C-PCM": -431.2}, {"member": "peracetic acid, as an oxidant", "ωB97M-V": -434.7, "PBE0-D3(BJ)": -411.4, "r²SCAN-D4": -418.3, "LC-ωPBE-D3(BJ)": -429.1, "ωB97M-V in C-PCM": -432.6}], "agreement": {"margin": 4.0, "all methods": {"on_each_member's_sign": {"agree": 3, "disagree": 0, "too_close_to_tell": 1}, "on_each_pair's_order": {"agree": 5, "disagree": 1}}, "PBE0-D3(BJ) against ωB97M-V": {"on_each_member's_sign": {"agree": 3, "disagree": 0, "too_close_to_tell": 1}, "on_each_pair's_order": {"agree": 5, "disagree": 0, "too_close_to_tell": 1}, "mean_difference": 20.0, "mean_absolute_difference_as_percent_of_the_mean_size": 8.9, "mean_absolute_difference_in_changes_between_members_as_percent_of_their_mean_size": 1.2}, "r²SCAN-D4 against ωB97M-V": {"on_each_member's_sign": {"agree": 3, "disagree": 0, "too_close_to_tell": 1}, "on_each_pair's_order": {"agree": 5, "disagree": 0, "too_close_to_tell": 1}, "mean_difference": 7.65, "mean_absolute_difference_as_percent_of_the_mean_size": 3.4, "mean_absolute_difference_in_changes_between_members_as_percent_of_their_mean_size": 2.5}, "LC-ωPBE-D3(BJ) against ωB97M-V": {"on_each_member's_sign": {"agree": 3, "disagree": 0, "too_close_to_tell": 1}, "on_each_pair's_order": {"agree": 5, "disagree": 0, "too_close_to_tell": 1}, "mean_difference": 8.2, "mean_absolute_difference_as_percent_of_the_mean_size": 3.6, "mean_absolute_difference_in_changes_between_members_as_percent_of_their_mean_size": 1.1}, "ωB97M-V in C-PCM against ωB97M-V": {"on_each_member's_sign": {"agree": 3, "disagree": 0, "too_close_to_tell": 1}, "on_each_pair's_order": {"agree": 5, "disagree": 0, "too_close_to_tell": 1}, "mean_difference": 2.22, "mean_absolute_difference_as_percent_of_the_mean_size": 1.0, "mean_absolute_difference_in_changes_between_members_as_percent_of_their_mean_size": 0.8}}}]}